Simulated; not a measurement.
{"formula": "AgHg2InSe4", "space_group": "I-42m", "property": "Bader charges", "method": {"name": "r²SCAN+rVV10, with Bader's analysis of the density", "program": "our DFT code", "known_error": "In our tests on over 100 crystals, our DFT code's and VASP's mean charges of an element differed by 0.01 e in the median, and by about 0.3 e at most, in perchlorates, where our DFT code's match a calculation with all the electrons."}, "notes": ["A Bader charge is not an oxidation state: in a salt it's usually smaller, and in an alloy it also counts how the atoms share the space.", "Our own script averages the atoms' charges, and gives any maximum of the density on a bond between two like atoms of a non-metal or metalloid to those atoms.", "Electrons between the atoms, as in an electride, count as an atom's unless the density has a maximum there.", "The values leave out spin–orbit coupling.", "The remaining notes are on the crystal's structure and ground state.", "r²SCAN+rVV10 puts Cu's and Ag's filled d levels too high, so such a compound's gap is typically 0.6 to 1.1 eV too narrow, and can close."], "structure": {"cell": {"a": 6.132, "c": 12.042}, "sites": [["Ag", "2a", 0, 0, 0], ["Hg", "4d", 0, 0.5, 0.25], ["In", "2b", 0, 0, 0.5], ["Se", "8i", 0.2482, 0.2482, 0.3787]], "relaxed_in": "r²SCAN+rVV10", "starting_structure": "a calculated one from the Alexandria database"}, "values": {"mean_charges_e": {"Ag": 0.33, "Hg": 0.43, "In": 1.14, "Se": -0.58}, "mean_basin_volumes_Å3": {"Ag": 23.9, "Hg": 27.1, "In": 21.5, "Se": 31.7}}, "ground_state": {"method": "r²SCAN+rVV10", "program": "our DFT code", "energy_above_hull_meV_per_atom": 13, "magnetic_order": "none"}, "run_times": {"this_property": ["Our DFT code, r²SCAN+rVV10 single point with Bader charges (8 atoms, 392 k-points): 43 s on 4 vCPUs (AMD EPYC)."]}}